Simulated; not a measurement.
{"formula": "SnS", "space_group": "Cmcm", "property": "point defect", "of": {"defect": "Sb on Sn's site"}, "method": {"name": "HSE06 supercell at one k-point, with the atoms held where r²SCAN+rVV10 left them after a search in PBEsol, and corrected for its size", "program": "VASP 6.6.1, with our DFT code for the band gap and the permittivities, and pydefect 0.10.1 for the correction", "known_error": "Twenty donors' levels were 0.13 eV from measured ones on average, but the eight deeper than 0.1 eV were 0.3 off and the worst 1.2."}, "notes": ["Charges from +1 to −1 were calculated, in a supercell of 48 atoms whose images lie 11.6 Å apart. There, at one mean-value k-point, away from Γ, VASP relaxed nine defect structures with PBEsol, and then, with r²SCAN+rVV10, the best at each charge that the defect held. A relaxation stops, often at its first step in the second functional, once it is predicted to gain under 4 meV more in the first or 8 meV in the second, and that gain is counted. One that runs out of steps may have up to 50 meV left. The size correction (after Kumagai and Oba) uses a static permittivity taken as 20 to over 200 by axis. In our DFT code's perturbation theory with r²SCAN a polar vibration is imaginary, at 97i cm⁻¹, so the crystal has no static permittivity of its own, and that vibration is taken as real and very soft.", "Only the nearest neighbours are listed, so longer bonds may be left out.", "A shallow level's depth isn't the hybrid's own, since the model takes its mass and permittivity from the study in r²SCAN.", "The remaining notes are on the crystal's structure and ground state.", "A real form can lie above another if it is made at high pressure or temperature. DFT can also misrank two forms, as r²SCAN puts rutile above anatase, and hcp Co above bcc."], "caution": "Some of these results are doubtful; see the notes after them.", "structure": {"cell": {"a": 4.062, "b": 11.565, "c": 4.063}, "sites": [["Sn", "4c", 0, 0.1251, 0.25], ["S", "4c", 0, 0.3476, 0.25]], "relaxed_in": "r²SCAN+rVV10", "starting_structure": "a calculated one from the Materials Project"}, "values": {"host_band_gap_eV": 0.56, "stable_charges": [1, 0], "transition_levels": [{"charges": "+1/0", "above_valence_band_eV": 0.56, "below_conduction_band_eV": 0.0, "kind": "shallow donor"}]}, "ground_state": {"method": "r²SCAN+rVV10", "program": "our DFT code", "energy_above_hull_meV_per_atom": 23, "magnetic_order": "none"}, "notes_on_the_results": {"notes": ["By its imaginary polar vibration the perfect crystal would distort at 0 K, and these numbers are for the undistorted form.", "VASP then ran HSE06 on three of the defect's structures and on the perfect cell, with the atoms held. Those are the states that were stable in r²SCAN or might become so, and the hybrid hasn't tested any other charge. The valence-band top is the perfect cell's highest level, moved by r²SCAN's step from its k-point to the true top, and the gap of 0.6 eV is HSE06's by our DFT code. These values leave out spin–orbit coupling, which narrows the ground state's gap by 0.02 eV.", "As the Fermi level rises through the gap, the defect's charge goes from +1 to 0. (+1/0) is shallow: no deeper state of its electron was found, and a hydrogen-like model with a calculated band mass of 0.22 free-electron masses binds it by under 0.01 eV. No negative state was found to be stable in the gap (though the crossing (+1/−1) lies only 0.19 eV inside the conduction band).", "Counting from the valence-band top, the study from r²SCAN+rVV10's energies, in the same gap, has (+1/0) shallow, under 0.01 eV from the conduction-band bottom by a hydrogen-like model.", "At a charge of +1, it has 5 S at 2.45 to 3.05 Å, where Sn had 5 S at 2.57 to 2.89 Å.", "The remaining notes are on the crystal's structure and ground state.", "The crystal lies 23 meV per atom above another structure of this formula, a measured one (COD 8104281) in space group Pnma.", "In r²SCAN+rVV10, a gap as narrow as this crystal's is often half the real one, or less."]}, "run_times": {"this_property": ["Our DFT code, r²SCAN single point, 2 runs (4 atoms): 3 s (120 k-points) and 7 s (400 k-points) on 4 vCPUs (AMD EPYC).", "Our DFT code, r²SCAN single point with band energies, 5 runs (4 atoms): from 5 s (240 k-points, bands at 10 k-points) to 8 s (240 k-points, bands at 239 k-points) on 4 vCPUs (AMD EPYC), summing to 30 s.", "Our DFT code, HSE06 single point with band energies (4 atoms, 300 k-points, bands at 5 k-points): 54 s on 16 vCPUs (Intel Xeon).", "Our DFT code, r²SCAN DFPT Γ-point phonons, permittivity and Born charges with their ground state (4 atoms, 240 k-points, 750-point k-mesh for the density and further k-points of its own for the field's response): 36 s on 16 vCPUs (AMD EPYC).", "pydefect, finite-size charge corrections, 10 runs: 2 to 3 s each on 4 vCPUs (AMD EPYC), summing to 29 s.", "Its runs, timed or not, include those on the perfect crystal, and the semilocal search for the defect's structures."]}}